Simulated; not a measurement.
{"formula": "ZnNi2SbO6", "space_group": "R3", "property": "magnetic moments under pressure", "method": {"name": "r²SCAN+U (U = 2.4 eV on Ni), from cells of slightly less and more volume with the shape and atoms relaxed, at 0 K", "program": "dft", "known_error": "In our tests of r²SCAN on three strongly magnetic metals, the net moment's fall with pressure was within 12% of the measured one in two of them, but three times too small in YFe₂, and in 29 crystals whose d ln m/d ln V was 1 or more, another meta-GGA found no magnetic order in half, and typically differed by a factor of two in the rest."}, "notes": ["The values leave out spin–orbit coupling.", "The remaining notes are on the crystal's structure and ground state.", "r²SCAN+U can choose the wrong magnetic order, or give one to a crystal that really has none."], "caution": "The crystal's structure or ground state is in some doubt; see the notes after the results.", "structure": {"cell": {"a": 5.093, "c": 13.876}, "sites": [["Zn", "3a", 0, 0, 0], ["Ni", "3a", 0, 0, 0.2093], ["Ni", "3a", 0, 0, 0.7196], ["Sb", "3a", 0, 0, 0.5176], ["O", "9b", 0.0059, 0.3089, 0.1194], ["O", "9b", 0.0427, 0.6869, 0.2799]], "relaxed_in": "r²SCAN+U (U = 2.4 eV on Ni)", "starting_structure": "a calculated one from the Alexandria database"}, "values": {"log_moment_slope_with_log_volume": 0.41, "hydrostatic_bulk_modulus_GPa": 178}, "ground_state": {"method": "r²SCAN+U", "program": "dft", "energy_above_hull_meV_per_atom": 63, "magnetic_order": "ferromagnetic", "kind_of_order_is_decided_in_this_method": false}, "notes_on_the_results": {"notes": ["With 2% less and more volume (steps of 0.02 in ln V), and the shape and atoms relaxed, in the same magnetic order, the pressure changes by +3.75 and −3.39 GPa, which is a bulk modulus of 178 GPa. Each 1% of volume changes a by 0.28% and c by 0.45%.", "The integral of the spin density's size, which is 0.34 μB per atom, changes by −0.80% when squeezed and by +0.84% when stretched, so d ln m/d ln V is 0.41. The net moment doesn't change.", "The remaining notes are on the crystal's structure and ground state.", "The magnetic order is undecided, since the lowest states are too close to rank with confidence.", "A distortion to a lower symmetry strains the crystal by up to 2.3% and shifts atoms by up to 0.07 Å, which is averaged out in the structure that is given.", "The crystal comes out as a metal with its U, which suits insulators: a U favours moments, and an order of charges or orbitals that would open a gap can be missed."]}, "run_times": {"this_property": ["r²SCAN+U relaxation in a fixed cell, 11 runs (20 atoms, 420 k-points, spin-polarised): from 2.5 min (2 steps) to 6.3 min (7 steps) on 16 vCPUs (AMD EPYC), summing to 54 min."]}}